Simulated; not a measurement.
{"formula": "CaLaMg6", "space_group": "Amm2", "property": "relaxed structure and formation energy", "method": {"name": "r²SCAN", "program": "dft", "known_error": "On alloys and other crystals with few anions or none in our tests, it missed measured formation enthalpies by 0.05 eV per atom and volumes by 1.5% on average. Its competing phases and elements may have used any of our builds. Put on one zero, their energies agreed within 0.13 meV per atom in nine of ten, but about one magnetic run in fifty ended in another state."}, "notes": ["A learned potential took the relaxation's first steps, and DFT finished it. No distortion of lower symmetry was looked for, except any that an order of spins or orbitals brings, so the crystal may be unstable against one.", "The hull is built from a list of measured and predicted phases of these elements, in the same method. Most of those were relaxed by a learned potential and then loosely by DFT, which in a few left the potential's cell as it was.", "The states at the Fermi level are averaged over about 0.1 eV.", "A label such as Mg1 counts that element's sites, in the structure's order.", "The formation energy is relative to fcc Ca, double hcp La and hcp Mg."], "caution": "Some of these results are doubtful; see the notes after them.", "values": {"formation_energy_eV_per_atom": -0.061, "energy_above_hull_meV_per_atom": 70, "cohesive_energy_eV_per_atom": 2.1, "band_gap_eV": 0.0, "states_at_fermi_level_per_eV_per_atom": 0.7, "unenhanced_sommerfeld_coefficient_mJ_per_K2_per_mol_of_atoms": 1.66, "density_g_per_cm3": 2.46, "volume_Å3_per_atom": 27.43, "magnetic_order": "none", "dimensions_of_bonding": 3, "is_polar": true, "nearest_neighbours_Å": {"Mg–Mg": 3.11, "La–Mg": 3.38, "Ca–Mg": 3.4}, "neighbours": {"Ca": "12 Mg at 3.40 to 3.65 Å [anticuboctahedron]", "La": "12 Mg at 3.38 to 3.65 Å [anticuboctahedron]", "Mg1": "8 Mg (4 at 3.17, 2 at 3.36 and 2 at 3.48 Å), 2 La at 3.40 Å and 2 Ca at 3.65 Å [anticuboctahedron]", "Mg2": "8 Mg (4 at 3.17, 2 at 3.31 and 2 at 3.52 Å), 2 Ca at 3.42 Å and 2 La at 3.65 Å [anticuboctahedron]", "Mg3": "7 Mg at 3.17 to 3.48 Å, 2 La at 3.38 Å and 2 Ca at 3.40 and 3.44 Å", "Mg4": "7 Mg at 3.11 to 3.52 Å, 2 Ca at 3.41 Å and 2 La at 3.41 and 3.44 Å"}, "lowest_mixture_of_other_formulas": [{"formula": "LaMg3", "space_group": "Fm-3m", "share_of_atoms": 0.409, "formation_energy_eV_per_atom": -0.152, "structure_is_from": "the Materials Project"}, {"formula": "CaMg2", "space_group": "P6_3/mmc", "share_of_atoms": 0.375, "formation_energy_eV_per_atom": -0.131, "structure_is_from": "the Materials Project"}, {"formula": "La2Mg17", "space_group": "P6_3/mmc", "share_of_atoms": 0.216, "formation_energy_eV_per_atom": -0.093, "structure_is_from": "the Materials Project"}], "energy_above_that_mixture_meV_per_atom": 70}, "structure": {"cell": {"a": 5.227, "b": 7.29, "c": 11.519}, "sites": [["Ca", "2a", 0, 0, 0], ["La", "2b", 0.5, 0, 0.289], ["Mg", "2a", 0, 0, 0.4783], ["Mg", "2b", 0.5, 0, 0.8086], ["Mg", "4d", 0, 0.2174, 0.7353], ["Mg", "4e", 0.5, 0.2134, 0.5549]], "relaxed_in": "r²SCAN", "before_relaxation": {"source": "a calculated one from the Alexandria database", "space_group": "Amm2", "cell": {"a": 5.248, "b": 7.255, "c": 11.514}, "sites": [["Ca", "2a", 0, 0, 0], ["La", "2b", 0.5, 0, 0.2896], ["Mg", "2a", 0, 0, 0.4769], ["Mg", "2b", 0.5, 0, 0.8093], ["Mg", "4d", 0, 0.2202, 0.7359], ["Mg", "4e", 0.5, 0.216, 0.5546]]}}, "notes_on_the_results": {"notes": ["Learned potentials relaxed some other structures of this formula and put them higher, and DFT didn't calculate them, so one may still be lower.", "No lower state came from starting with parallel or opposed spins. The first, coarse run had moments, which died in the relaxation."]}, "run_times": {"relaxation_and_ground_state": ["The learned potential PET-MAD, first guess at the structure, which DFT may not use (8 atoms): 16 s on 4 vCPUs (AMD EPYC).", "r²SCAN single point, 9 runs (8 atoms): from 6 s (175 k-points, light settings) to 13 s (175 k-points, spin-polarised, light settings) on 4 vCPUs (AMD EPYC), summing to 80 s.", "r²SCAN single point, 4 runs (16 atoms, spin-polarised, light settings): from 6 s (75 k-points) to 28 s (126 k-points) on 16 vCPUs, summing to 61 s.", "r²SCAN relaxation, 3 runs (8 atoms): from 10 s (420 k-points, 4 steps) to 36 s (192 k-points, spin-polarised, 5 steps) on 16 vCPUs, summing to 73 s.", "r²SCAN single point with band energies (8 atoms, 192 k-points, bands at 176 k-points): 8 s on 16 vCPUs (AMD EPYC).", "Together these used 44 vCPU-minutes."]}}